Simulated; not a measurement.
{"material": "amorphous SiO₂/largely crystalline HfO₂ with an oxide layer of 75% Ga and 25% Sn", "family": "dipole layers between amorphous silica and largely crystalline hafnia", "design": {"dopant": "Ga", "codopant": "Sn", "share": 25}, "added_cations_1e14_per_cm2": {"Ga": 5.44, "Sn": 1.81}, "method": "Learned potentials made this structure. NEP89 quenched the two films, and PET-MAD relaxed them, and then, with every mass set to 25 u, melted the middle of the stack at 5000 K, held it at 3200 K for 4.5 ps, cooled it to 1400 K in 9 ps and then to 100 K, and relaxed it. r²SCAN at 500 eV (PAW, Γ point, dipole correction) then relaxed it for up to 12 steps, towards 0.12 eV/Å. Atoms tagged 0 stayed where the potentials put them, and those tagged 2 moved as one body. The undoped stacks' and crystalline oxides' values were calculated beforehand in the DFT code, with the same PAW files. A threshold shift is the vacuum step of a blank, which is the same stack with a layer of HfO₂, less this stack's.", "check_against_measurements": "This method missed its check: for six elements, differences between mean shifts were 0.32 V off, where 0.25 was allowed and predicting no change gives 0.44. That supports a large change's direction, and not its size. The other quantities are unchecked. No measured shift was compared for Ga. No measured shift was compared for Sn.", "limits": "There is no silicon channel, gate metal or fixed charge, and the layer was put at the interface by hand. The potentials have no explicit long-range electrostatics. PET-MAD's energies favour large dipoles more than r²SCAN's do, so it probably exaggerates differences between layers. The slab's free faces can set its gap. The melt's height is fixed by an assumed volume for each oxide, which the added thickness mostly repeats.", "note": "This is one small glass. Its step scatters from glass to glass by 0.6 to 1.2 V, depending on the layer, so only the mean of many is a prediction. A state's shares are as the DFT code divides it among the atoms, and another division would give other shares.", "zero_of_the_shifts": "The blank only adds HfO₂ to HfO₂, which should shift nothing, yet its vacuum step lies 0.26 ± 0.05 V from that of the stack with no layer, for an unknown cause. So the zero of these shifts is unsure by about that much, and those from the blank were mostly more negative than the measured ones.", "threshold_shift_of_all_cells_V": {"mean": 0.078, "standard_error": 0.067, "cells": 119, "mean_from_the_stack_with_no_layer": 0.344}, "r2SCAN": {"vacuum_step_hafnia_less_silica_eV": -0.635, "slab_gap_eV": 3.022, "highest_filled_state_shares": {"Si": 0.0, "O": 0.96, "Hf": 0.04, "Ga": 0.0, "Sn": 0.0}, "lowest_empty_state_shares": {"Si": 0.03, "O": 0.58, "Hf": 0.06, "Ga": 0.09, "Sn": 0.24}, "threshold_shift_V": -0.97, "largest_force_left_eV_per_angstrom": 0.08, "dopants": {"Ga": {"effective_coordination_number": 3.88, "oxygen_bond_angstrom": 1.849, "share_of_its_oxygens_on_Si": 0.4, "share_of_its_oxygens_on_Hf": 0.6}, "Sn": {"effective_coordination_number": 5.17, "oxygen_bond_angstrom": 2.051, "share_of_its_oxygens_on_Si": 0.2, "share_of_its_oxygens_on_Hf": 0.8}}, "Si_O_Si_bridges": 41, "oxygens_on_one_Si": 14, "O_O_bonds": 0}, "structure_from_the_learned_potentials": {"cell_angstrom": [10.5, 10.5, 29.0], "elements": "Si Si O O Si O O Si O Si Si Si O O O O Si Si O O O O Si O O O O O Si O Si O O O O O Si O Si O Si O O O O O O O O O Si O Si Si Si Si O Si O O O O O Si Si O O O O O O Si O Hf O Hf O O O O O O O O O Hf O Hf Hf O O O O O O Hf Hf O Hf Hf O O O O O O Hf Hf O Hf Hf Hf O O Hf O Hf O O Hf O Hf O O Hf Hf O Hf O O O O O O Hf O O O O Hf O Hf O O Ga Ga O O O O Ga O O O O Ga O O O Ga O O Sn Sn Ga", "tags": "011000010001101000101101010110100101011010111000000101110001111011010101222121111121211212211212111121122221112122212222222212112221112211221111111111111111111111111", "positions_angstrom": [[4.136, 7.156, 6.41], [6.463, 9.597, 11.798], [5.941, 4.771, 13.069], [8.192, 3.64, 8.729], [0.783, 10.255, 6.062], [3.46, 0.611, 9.095], [5.888, 6.121, 8.629], [4.418, 5.162, 12.673], [10.328, 5.417, 8.007], [1.398, 2.364, 6.556], [1.23, 7.497, 5.982], [9.339, 4.565, 15.086], [5.216, 8.954, 12.706], [1.045, 3.868, 6.132], [10.061, 4.244, 10.671], [9.166, 0.664, 8.928], [3.33, 0.616, 7.487], [4.938, 7.411, 9.026], [3.363, 4.61, 13.803], [4.761, 0.127, 6.948], [1.218, 3.147, 12.638], [7.589, 3.574, 11.322], [5.347, 4.935, 7.607], [3.191, 10.411, 11.526], [4.253, 4.158, 8.516], [8.579, 4.576, 13.622], [7.31, 9.97, 7.164], [1.136, 6.572, 10.1], [8.589, 7.431, 10.597], [4.71, 5.647, 6.291], [8.496, 4.331, 10.205], [0.608, 2.029, 7.937], [0.932, 1.259, 5.427], [0.919, 10.147, 9.708], [3.703, 7.352, 7.969], [4.178, 4.835, 11.132], [5.804, 9.42, 7.232], [4.318, 2.367, 10.663], [7.312, 3.867, 12.896], [8.168, 1.87, 6.782], [0.209, 1.022, 9.218], [9.794, 10.191, 6.659], [7.295, 10.405, 12.906], [5.655, 0.083, 10.776], [1.192, 5.99, 12.688], [0.265, 6.257, 5.538], [1.03, 7.616, 7.611], [5.348, 8.243, 6.164], [2.071, 10.156, 7.081], [5.714, 8.797, 8.736], [7.937, 3.423, 7.155], [0.378, 1.829, 10.626], [8.584, 0.428, 7.406], [0.842, 3.322, 11.095], [3.712, 3.757, 10.023], [0.804, 7.067, 11.608], [6.418, 3.913, 6.978], [10.377, 4.962, 6.445], [2.784, 7.264, 5.554], [4.396, 7.471, 10.49], [9.758, 7.568, 11.75], [8.06, 5.901, 10.444], [2.672, 3.327, 16.023], [0.256, 6.779, 8.776], [4.189, 0.764, 10.522], [7.407, 8.49, 11.04], [2.973, 2.084, 6.858], [9.412, 7.649, 9.202], [0.846, 8.879, 5.211], [2.093, 3.71, 10.099], [8.918, 4.305, 6.2], [7.244, 0.944, 14.172], [3.586, 0.338, 23.724], [10.206, 7.336, 22.261], [6.072, 2.087, 21.961], [9.169, 5.57, 19.548], [6.07, 5.586, 21.968], [4.873, 7.17, 20.046], [0.362, 2.546, 17.729], [10.172, 3.854, 20.166], [3.579, 0.76, 17.287], [5.653, 5.754, 17.154], [0.821, 9.084, 21.969], [8.828, 5.883, 15.914], [0.819, 5.587, 21.974], [2.036, 6.291, 14.462], [4.892, 3.918, 19.974], [2.293, 2.087, 23.353], [9.57, 1.43, 16.617], [8.835, 3.835, 23.73], [8.796, 2.092, 21.765], [7.063, 2.437, 13.584], [10.164, 0.334, 20.162], [3.548, 2.094, 21.769], [0.494, 4.788, 15.061], [10.206, 3.836, 22.258], [3.882, 1.955, 19.218], [0.808, 7.855, 14.907], [10.387, 7.138, 16.797], [0.545, 2.098, 19.678], [6.071, 9.085, 21.966], [9.898, 7.378, 20.194], [8.595, 7.259, 18.096], [3.547, 9.084, 21.772], [3.584, 3.836, 23.727], [8.793, 5.585, 21.773], [2.292, 5.585, 23.358], [5.344, 8.997, 19.29], [3.279, 8.649, 18.161], [9.154, 9.182, 19.387], [2.292, 9.085, 23.356], [1.909, 10.048, 17.742], [8.835, 0.339, 23.72], [8.833, 7.336, 23.731], [7.541, 9.085, 23.354], [0.427, 8.692, 18.015], [10.209, 0.337, 22.252], [6.394, 3.835, 23.779], [3.544, 5.585, 21.771], [7.543, 2.087, 23.35], [3.583, 7.335, 23.726], [4.959, 0.337, 22.255], [6.396, 0.338, 23.779], [1.144, 3.835, 23.785], [3.94, 7.019, 17.193], [7.541, 5.585, 23.356], [5.097, 2.794, 17.665], [4.399, 1.818, 15.878], [1.146, 0.337, 23.779], [1.143, 7.338, 23.789], [6.393, 7.337, 23.782], [8.95, 3.212, 15.863], [7.215, 9.159, 19.486], [4.868, 0.373, 19.98], [4.955, 3.836, 22.254], [8.795, 9.082, 21.771], [8.886, 0.291, 17.96], [1.962, 6.256, 16.525], [0.821, 2.088, 21.966], [4.956, 7.334, 22.255], [0.665, 0.181, 16.08], [1.671, 4.302, 17.491], [3.687, 7.54, 15.26], [2.285, 3.256, 19.209], [3.643, 8.47, 11.728], [5.98, 4.29, 18.302], [0.228, 10.411, 12.978], [8.703, 0.628, 14.866], [9.015, 8.486, 15.877], [2.105, 0.727, 19.315], [2.31, 3.057, 14.089], [6.038, 0.827, 15.247], [6.72, 7.329, 14.703], [7.595, 4.63, 18.922], [3.426, 1.643, 14.201], [3.948, 5.538, 19.991], [0.062, 5.449, 18.036], [3.136, 5.557, 18.416], [1.795, 8.365, 11.898], [5.133, 7.736, 14.135], [5.68, 8.293, 17.379], [4.011, 6.75, 12.938], [10.148, 9.544, 14.615], [7.271, 7.189, 16.574], [1.243, 10.216, 11.508]]}, "structure_after_r2SCAN": {"cell_angstrom": [10.5, 10.5, 29.0], "elements": "Si Si O O Si O O Si O Si Si Si O O O O Si Si O O O O Si O O O O O Si O Si O O O O O Si O Si O Si O O O O O O O O O Si O Si Si Si Si O Si O O O O O Si Si O O O O O O Si O Hf O Hf O O O O O O O O O Hf O Hf Hf O O O O O O Hf Hf O Hf Hf O O O O O O Hf Hf O Hf Hf Hf O O Hf O Hf O O Hf O Hf O O Hf Hf O Hf O O O O O O Hf O O O O Hf O Hf O O Ga Ga O O O O Ga O O O O Ga O O O Ga O O Sn Sn Ga", "tags": "011000010001101000101101010110100101011010111000000101110001111011010101222121111121211212211212111121122221112122212222222212112221112211221111111111111111111111111", "positions_angstrom": [[4.136, 7.156, 6.41], [6.546, 9.626, 11.734], [6.1, 4.78, 13.052], [8.192, 3.64, 8.729], [0.783, 10.255, 6.062], [3.46, 0.611, 9.095], [5.888, 6.121, 8.629], [4.59, 5.176, 12.626], [10.328, 5.417, 8.007], [1.398, 2.364, 6.556], [1.23, 7.497, 5.982], [9.52, 4.563, 14.995], [5.312, 9.001, 12.663], [1.045, 3.868, 6.132], [10.113, 4.201, 10.662], [9.166, 0.664, 8.928], [3.33, 0.616, 7.487], [4.938, 7.411, 9.026], [3.513, 4.588, 13.703], [4.761, 0.127, 6.948], [1.286, 3.098, 12.655], [7.664, 3.504, 11.315], [5.347, 4.935, 7.607], [3.249, 10.414, 11.502], [4.253, 4.158, 8.516], [8.745, 4.547, 13.537], [7.31, 9.97, 7.164], [1.17, 6.561, 10.066], [8.641, 7.401, 10.617], [4.71, 5.647, 6.291], [8.545, 4.298, 10.207], [0.608, 2.029, 7.937], [0.932, 1.259, 5.427], [0.924, 10.124, 9.654], [3.703, 7.352, 7.969], [4.337, 4.84, 11.089], [5.804, 9.42, 7.232], [4.373, 2.365, 10.64], [7.442, 3.839, 12.889], [8.168, 1.87, 6.782], [0.216, 1.013, 9.212], [9.794, 10.191, 6.659], [7.431, 10.459, 12.773], [5.717, 0.095, 10.71], [1.335, 5.95, 12.614], [0.265, 6.257, 5.538], [1.03, 7.616, 7.611], [5.348, 8.243, 6.164], [2.071, 10.156, 7.081], [5.714, 8.797, 8.736], [7.937, 3.423, 7.155], [0.457, 1.804, 10.617], [8.584, 0.428, 7.406], [0.902, 3.3, 11.113], [3.769, 3.764, 10.033], [0.887, 7.045, 11.584], [6.418, 3.913, 6.978], [10.377, 4.962, 6.445], [2.784, 7.264, 5.554], [4.403, 7.466, 10.488], [9.834, 7.532, 11.744], [8.116, 5.867, 10.468], [2.843, 3.261, 15.879], [0.256, 6.779, 8.776], [4.242, 0.767, 10.496], [7.461, 8.468, 11.017], [2.973, 2.084, 6.858], [9.421, 7.642, 9.205], [0.846, 8.879, 5.211], [2.158, 3.727, 10.149], [8.918, 4.305, 6.2], [7.414, 0.904, 14.106], [3.93, 0.27, 23.556], [10.549, 7.267, 22.093], [6.416, 2.018, 21.793], [9.435, 5.502, 19.409], [6.413, 5.517, 21.8], [5.206, 7.093, 19.875], [0.642, 2.505, 17.584], [10.476, 3.806, 20.002], [3.788, 0.699, 17.12], [5.911, 5.74, 17.003], [1.164, 9.016, 21.8], [8.974, 5.865, 15.814], [1.162, 5.518, 21.806], [2.242, 6.286, 14.362], [5.194, 3.843, 19.8], [2.636, 2.018, 23.185], [9.832, 1.413, 16.485], [9.178, 3.766, 23.561], [9.139, 2.023, 21.597], [7.171, 2.441, 13.642], [10.515, 0.224, 20.003], [3.892, 2.025, 21.601], [0.649, 4.881, 14.997], [10.549, 3.768, 22.09], [4.162, 1.917, 19.091], [1.004, 7.838, 14.795], [10.61, 7.063, 16.657], [0.803, 2.035, 19.522], [6.414, 9.017, 21.797], [10.224, 7.302, 20.029], [8.85, 7.209, 17.981], [3.89, 9.016, 21.604], [3.927, 3.767, 23.559], [9.136, 5.517, 21.604], [2.635, 5.516, 23.189], [5.636, 8.961, 19.184], [3.542, 8.619, 18.1], [9.453, 9.106, 19.264], [2.635, 9.016, 23.188], [2.168, 9.987, 17.664], [9.178, 0.27, 23.551], [9.176, 7.268, 23.563], [7.884, 9.016, 23.185], [0.676, 8.625, 17.85], [10.552, 0.268, 22.084], [6.737, 3.766, 23.61], [3.887, 5.517, 21.603], [7.886, 2.018, 23.181], [3.926, 7.267, 23.558], [5.302, 0.268, 22.086], [6.739, 0.27, 23.61], [1.487, 3.766, 23.616], [4.187, 7.002, 17.097], [7.884, 5.516, 23.188], [5.334, 2.772, 17.466], [4.63, 1.76, 15.745], [1.489, 0.269, 23.611], [1.486, 7.27, 23.62], [6.736, 7.268, 23.613], [9.174, 3.197, 15.76], [7.509, 9.132, 19.309], [5.181, 0.345, 19.816], [5.298, 3.767, 22.085], [9.138, 9.014, 21.602], [9.187, 0.316, 17.861], [2.225, 6.217, 16.41], [1.164, 2.019, 21.797], [5.299, 7.265, 22.087], [0.907, 0.15, 15.946], [1.928, 4.26, 17.386], [3.873, 7.609, 15.202], [2.559, 3.204, 19.076], [3.722, 8.498, 11.732], [6.259, 4.245, 18.108], [0.32, 10.414, 12.9], [8.876, 0.591, 14.774], [9.219, 8.453, 15.789], [2.406, 0.687, 19.207], [2.527, 3.001, 13.983], [6.216, 0.668, 15.16], [6.932, 7.411, 14.586], [7.864, 4.559, 18.764], [3.713, 1.644, 14.022], [4.267, 5.473, 19.833], [0.309, 5.388, 17.887], [3.413, 5.502, 18.285], [1.872, 8.35, 11.86], [5.315, 7.781, 14.092], [5.919, 8.278, 17.26], [4.17, 6.754, 12.92], [10.346, 9.52, 14.549], [7.504, 7.207, 16.455], [1.313, 10.188, 11.435]]}, "run_times": ["melt and quench of 2 cells with the learned potential PET-MAD, 64 runs (165 atoms): 4,170 to 7,216 s each on 4 vCPUs (AMD EPYC).", "r²SCAN relaxation, 128 runs (165 atoms): 129 to 1,462 s each on 16 vCPUs (AMD EPYC, Intel Xeon).", "HSE06 single point, 4 runs (165 atoms): 573 to 1,313 s each on 16 vCPUs (AMD EPYC, Intel Xeon)."]}